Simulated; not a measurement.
{"formula": "Ba2LaNpO6", "space_group": "P2_1/c", "property": "magnetic ground state among collinear orders", "method": {"name": "r²SCAN+U (U = 1 eV on Np)", "program": "dft", "known_error": "Our tests don't give its error for the magnetic order of a compound of Np or Pu, and it can choose the wrong order, or give one to a crystal that really has none."}, "notes": ["The moments are spins alone, and a site's is that within a sphere whose radius is about 0.4 of its atom's shortest bond.", "A label such as O1 counts that element's sites, in the structure's order.", "The values with spin–orbit coupling rest on a further run, with no atom moved and the spins started along c. All the others leave it out. A small change in an actinide's spin doesn't show that the coupling matters little.", "The moments on neptunium are the spins alone, without the orbital moment, which opposes the spin and is usually as large or larger. The real moments on neptunium, and their order, may be quite different, or they may vanish.", "With spin–orbit coupling a gap in r²SCAN+U is usually too narrow, so it needn't be nearer the real one than the gap without."], "caution": "Some of these results are doubtful; see the notes after them.", "values": {"magnetic_order": "antiferromagnetic", "kind_of_order_is_decided_in_this_method": true, "net_moment_μB_per_formula_unit": 0.0, "site_moments_μB": {"Np": [1.85, -1.85], "O1": [0.03, -0.03], "O2": [0.04, -0.04], "O3": [0.04, -0.04]}, "with_spin_orbit": {"sizes_of_spin_moments_μB": {"Np": 1.71}}, "without_it_on_the_same_k_points": {"sizes_of_spin_moments_μB": {"Np": 1.85}}, "list_of_orders": [{"order": "the ground state's order (spins opposed in all of the Np–Np pairs at 6.26 Å and 1/4 at 6.29 Å)", "energy_meV_per_magnetic_atom": -0.8}, {"order": "spins opposed in none of the Np–Np pairs at 6.26 Å and 3/4 at 6.29 Å", "energy_meV_per_magnetic_atom": -0.8}, {"order": "spins opposed in half of the Np–Np pairs at 6.26 Å and half at 6.29 Å", "energy_meV_per_magnetic_atom": -0.6}, {"order": "spins opposed in half of the Np–Np pairs at 6.26 Å and 1/4 at 6.29 Å", "energy_meV_per_magnetic_atom": -0.3}, {"order": "parallel spins", "energy_meV_per_magnetic_atom": 0}]}, "structure": {"cell": {"a": 6.282, "b": 6.283, "c": 10.823, "beta": 124.98}, "sites": [["Ba", "4e", 0.2565, 0.0285, 0.7501], ["La", "2a", 0, 0, 0], ["Np", "2d", 0.5, 0, 0.5], ["O", "4e", 0.1778, 0.0248, 0.2642], ["O", "4e", 0.2717, 0.6993, 0.0418], ["O", "4e", 0.3473, 0.2282, 0.0474]], "relaxed_in": "r²SCAN+U (U = 1 eV on Np)", "starting_structure": "a calculated one from the Alexandria database"}, "ground_state": {"method": "r²SCAN+U", "program": "dft", "energy_above_hull_meV_per_atom": 0}, "notes_on_the_results": {"notes": ["By their coarse meshes of k-points, the list's energies can be several meV off.", "The lowest orders that were compared lie within 1 meV per magnetic atom of each other, so in this method the crystal would order only below about 10 K, if at all, unless other pairs of spins couple more strongly.", "Spins are opposed in all of the Np–Np pairs at 6.26 Å and in 1/4 at 6.29 Å. The spins form alternating (1 0 −2) layers, 5.1 Å apart. With its spins parallel, the net moment is 2.00 μB per formula unit, which counts the spin outside the spheres too.", "This is the lowest state found from nine collinear starts. The list's distances and energies, per Np, are from rougher runs with fewer k-points, on the structure relaxed from parallel spins. With the full k-points, and relaxed only where that promised a gain, this state lies 0.8 meV per Np below parallel spins. Relaxing this order promised next to no gain, so its structure is the one to which the parallel start relaxed. The list leaves out further states, from −0.2 up.", "The electrons with a U may settle in several states, and this is the lowest that a search found in this cell.", "The ground state's band edges weren't searched for again with spin–orbit coupling, so its gap with that may be too wide."]}}